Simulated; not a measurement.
{"formula": "AgIO3", "space_group": "Pbca", "property": "Bader charges", "method": {"name": "r²SCAN+rVV10, with Bader's analysis of the density", "program": "our DFT code", "known_error": "In our tests on over 100 crystals, our DFT code's and VASP's mean charges of an element differed by 0.01 e in the median, and by about 0.3 e at most, in perchlorates, where our DFT code's match a calculation with all the electrons."}, "notes": ["A Bader charge is not an oxidation state: in a salt it's usually smaller, and in an alloy it also counts how the atoms share the space.", "Our own script averages the atoms' charges, and gives any maximum of the density on a bond between two like atoms of a non-metal or metalloid to those atoms.", "The values leave out spin–orbit coupling.", "The remaining notes are on the crystal's structure and ground state.", "r²SCAN+rVV10 puts Cu's and Ag's filled d levels too high, so such a compound's gap is typically 0.8 to 1.5 eV too narrow, and can close."], "structure": {"cell": {"a": 5.367, "b": 7.411, "c": 15.127}, "sites": [["Ag", "8c", 0.2398, 0.1542, 0.2109], ["I", "8c", 0.2243, 0.5969, 0.9189], ["O", "8c", 0.0134, 0.7099, 0.4137], ["O", "8c", 0.0164, 0.5777, 0.0878], ["O", "8c", 0.1718, 0.0968, 0.8037]], "relaxed_in": "r²SCAN+rVV10", "starting_structure": "a measured one from the Crystallography Open Database"}, "values": {"mean_charges_e": {"Ag": 0.71, "I": 2.64, "O": -1.12}, "mean_basin_volumes_Å3": {"Ag": 17.8, "I": 16.6, "O": 13.6}}, "ground_state": {"method": "r²SCAN+rVV10", "program": "our DFT code", "energy_above_hull_meV_per_atom": 0, "magnetic_order": "none"}, "notes_on_the_results": {"notes": ["The remaining notes are on the crystal's structure and ground state.", "Its volume ends 6% smaller than in the measured structure from which it began. The calculation leaves out thermal and zero-point expansion.", "The crystal's relaxation began in space group Pca2_1 with 40 atoms in the primitive cell, and ended within 0.03 Å of the higher symmetry of space group Pbca."]}, "run_times": {"this_property": ["Our DFT code, r²SCAN+rVV10 single point with Bader charges (40 atoms, 64 k-points): 52 s on 16 vCPUs (AMD EPYC)."]}}